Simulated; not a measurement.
{"formula": "YAl3Ge3", "space_group": "R-3", "property": "plasma frequency and Fermi velocity", "method": {"name": "r²SCAN", "program": "The DFT code and BoltzTraP2 26.3.1", "known_error": "In our tests on 28 metals, its plasma frequencies missed the measured ones by 13% in the median and were mostly too high, most of all in the magnets Fe and FeSn, at 1.7 and 2.6 times the measured."}, "notes": ["BoltzTraP2 interpolated the bands from 125 irreducible k-points. The sums over the Fermi surface are at 300 K, without spin–orbit coupling. The plasma frequency is Drude's, unscreened. All electrons are taken to have one mean free path λ, which isn't calculated. Correlations that make electrons heavier are left out."], "structure": {"cell": {"a": 7.178, "c": 20.604}, "sites": [["Y", "6c", 0, 0, 0.1662], ["Al", "18f", 0.0027, 0.3339, 0.6224], ["Ge", "18f", 0.0016, 0.3314, 0.4169]], "relaxed_in": "r²SCAN", "starting_structure": "a calculated one from the Alexandria database"}, "values": {"plasma_frequency_eV": 1.62, "rms_fermi_velocity_1e5_m_per_s": 4.3, "resistivity_times_mean_free_path_1e-16_ohm_m2": 87.2, "lowest_plasma_frequency_eV": 1.4, "highest_plasma_frequency_eV": 1.71, "resistivity_times_mean_free_path_along_best_axis_1e-16_ohm_m2": 76.8, "resistivity_times_mean_free_path_along_worst_axis_1e-16_ohm_m2": 119}, "ground_state": {"method": "r²SCAN", "program": "dft", "energy_above_hull_meV_per_atom": 0, "magnetic_order": "none"}, "notes_on_the_results": {"notes": ["The plasma frequency is 1.71 eV in the ab plane and 1.40 along c, with a root mean square of 1.62. On their own k-mesh, these sums have 0.12 states per eV and atom at the Fermi level.", "The resistivity times λ is 76.8 × 10⁻¹⁶ Ω m² in the ab plane and 119 along c, with a harmonic mean of 87.2."]}, "run_times": {"this_property": ["r²SCAN single point with band energies, 3 runs (14 atoms, 196 k-points): from 10 s (bands at 56 k-points) to 26 s (bands at 320 k-points) on 16 vCPUs (AMD EPYC), summing to 50 s.", "BoltzTraP2, band interpolation and Boltzmann transport, 2 runs (14 atoms): 4 s (5 bands, 56 irreducible k-points) and 4 s (6 bands, 125 irreducible k-points) on 4 vCPUs (Intel Xeon).", "Together these used 14 vCPU-minutes."]}}